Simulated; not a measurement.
{"what": "Modifying a surface, as before an etch: added HBr, on bare GaAs(110)", "coverage": "3 HBr molecules in the cell, which is 2.2 per nm², or 1/2 for each (1×1) cell of the unreconstructed face", "series": "The coverage changes, through 1, 3, 6, 9 and 12 in the cell.", "method": "Plane-wave PAW DFT in our DFT code, with a smooth cutoff centred on 570 eV, a Γ-centred 3×3 mesh, a dipole correction, and Gaussian smearing of 0.02 eV, extrapolated to zero. Slabs and gases were relaxed in r²SCAN+rVV10. RPBE, rev-vdW-DF2 and HSE06 are single points on the r²SCAN+rVV10 structures and lattice, and of those only rev-vdW-DF2 has dispersion. The cell keeps the untreated lattice, so a modified layer can be strained. Energies have no zero-point, thermal or spin–orbit terms, and none is a barrier. Each slab's energy had a search for lower electronic states, spin-polarised ones included (a lighter one in HSE06). Each gas is the lowest of a few shapes, in each functional's own lowest spin, which needn't be the measured ground state.", "starting_surface": "Ga₃₀As₃₀, over 135.3 Å². The slab was cut from the bulk crystal, with 5 atomic layers and a bare, relaxed back. The lowest 2 are held.", "search": "Basin hopping with short anneals, on the learned potentials PET-MAD-XS and PET-MAD-S (1.6), which have no spin, tried 7,542 structures, with the added atoms on the surface, in its bonds and beneath it. The lowest structures on like materials and with other added elements were also tried here, first on a learned potential. The surface's own atoms could move, but none was added or lost. A structure didn't count if a molecule had come off (but for a hydride that hydrogen bonds hold), if two like added atoms had bonded, if one lay among the held atoms, or if it stood over 6 Å above the starting top. DFT calculated 16 of them and relaxed 13, with PET-MAD-S choosing the optimiser's steps. The lowest in this cell needn't be the real surface's form, nor one that it can reach.", "known_errors": "This kind's check against measurements passed for structures, and missed for energies and levels. In r²SCAN+rVV10, 25 bond lengths of adatoms on metals, Si and Ge were off by a mean 1.3% (0.03 Å), and the commonest site was right in all 30 layers, though for I on Ni(100) the lowest structure was a rebuilt one, and not the measured overlayer. It overbound H, O, Cl and I on metals by a mean 12% of the bond to the free atom (0.41 eV in 14 cases, against a mark of 8%), and by 28% in the four with a halogen. On those 14, rev-vdW-DF2 erred by 12% and RPBE by 5%. They take the lowest calculated coverage, which can be below the measured one. In r²SCAN+rVV10, eight changes of a work function, ionisation energy or electron affinity were off by a mean 38% (0.51 eV, against a mark of 25%), and 11 of 12 measured signs were right. The largest error was 87% (2.6 eV), for O on diamond, where the search found a rebuilt layer that the real surface needn't have. No binding energy was checked on a semiconductor. Against nine measured enthalpies of reactions among main-group gases, the bare electronic energies were off by a mean 2% (0.16 eV) in r²SCAN+rVV10, 8% in RPBE, 5% in rev-vdW-DF2 and 2% in HSE06. Against four of tungsten's fluorides, which also lack spin–orbit coupling, r²SCAN+rVV10 overbound by a mean 7% (0.9 eV). Removal energies haven't been checked against measurements, and aren't etch rates. They can jump by several eV between coverages, with how well the hole heals. Of about 1,600 whose remaining atoms another calculation also reached, a fifth were over 10% lower with the rest in its lowest known form. RPBE's removal energies can be far below the others'. In one test each on Si, TiN and HfO₂, relaxing the slabs in RPBE at its own volume raised them by 1, 5 and 19% (up to 0.65 eV), which closed under a fifth of that difference. A second search, twice as hard and from another seed, ended over 0.05 eV a cell above or below the first in 3 of 78 plain overlayers, and in 33 of 76 rebuilt layers. Those 33 differed by a median 3% of the mean reaction energy (0.04 eV), and four by over 10%. On the same structures and one k-point, VASP differed from our DFT code by a mean 0.7% in both 173 reaction energies (0.01 eV) and 100 removal energies (0.03 eV).", "lowest_structure_in_r²SCAN+rVV10": "The added atoms lie on the surface, and break none of its back bonds. Still whole: 0 of the 3 HBr.", "reaction_energies_eV (negative is downhill)": [{"reaction": "HBr(g) → HBr(surface, split or whole)", "mean_from_the_starting_surface": {"r²SCAN+rVV10": -1.58, "RPBE": -0.89, "rev-vdW-DF2": -1.34, "HSE06": -1.29}, "methods_on_its_sign": "they agree", "mean_from_1_to_3_in_the_cell": {"r²SCAN+rVV10": -1.63, "RPBE": -0.92, "rev-vdW-DF2": -1.38, "HSE06": -1.34}}], "taking_off_an_atom": {"about": "The energy to take one atom of the surface into the gas, alone or with ligands from within 5 Å. PET-MAD-S ranked up to 12 unlike atoms that have enough within that reach, mostly with only their own and the nearest others, and DFT relaxed what the easiest of those left behind. That had no further search, so each value is an upper bound on its reaction's energy in this cell. A lone atom was taken from a modified site. Bonds and moves are net changes, since a like atom can drop into the hole. Only these products were tried.", "from_this_surface": [{"leaves_as": "GaBr(g)", "its_unpaired_electrons_in_r²SCAN+rVV10": 0, "energy_eV": {"r²SCAN+rVV10": 3.03, "RPBE": 1.48, "rev-vdW-DF2": 2.19, "HSE06": 2.52}, "methods_on_the_sign": "they agree", "bonds_cut": {"As–Ga": 3}, "net_bonds_gained_by_the_rest": {"As–As": 1}, "its_ligands": "It had 1 of its 1 ligand already.", "atoms_tried": 11, "largest_move_of_the_rest_Å": 1.3}, {"leaves_as": "GaBr₃(g)", "its_unpaired_electrons_in_r²SCAN+rVV10": 0, "energy_eV": {"r²SCAN+rVV10": 3.41, "RPBE": 1.64, "rev-vdW-DF2": 2.84, "HSE06": 2.67}, "methods_on_the_sign": "they agree", "bonds_cut": {"As–Ga": 3, "Ga–Br": 2}, "its_ligands": "It had 1 of its 3 ligands, and took 2 from other atoms.", "atoms_tried": 1, "largest_move_of_the_rest_Å": 0.8}, {"leaves_as": "AsBr₃(g)", "its_unpaired_electrons_in_r²SCAN+rVV10": 0, "energy_eV": {"r²SCAN+rVV10": 6.34, "RPBE": 3.79, "rev-vdW-DF2": 4.95, "HSE06": 5.51}, "methods_on_the_sign": "they agree", "bonds_cut": {"As–Ga": 3, "As–H": 1, "Ga–Br": 3}, "net_bonds_gained_by_the_rest": {"Ga–H": 1}, "its_ligands": "It had none of its 3 ligands, and took 3 from other atoms.", "atoms_tried": 2, "largest_move_of_the_rest_Å": 1.92, "with_the_rest_in_its_lowest_known_form": {"about": "Another calculation reached a lower structure of the remaining atoms, by taking AsH₃ off the surface with added H (6 in the cell). Getting there from this one may take several hops, which weren't calculated.", "energy_eV": {"r²SCAN+rVV10": 5.47, "RPBE": 3.17, "rev-vdW-DF2": 4.37, "HSE06": 4.72}}}], "from_the_starting_surface": [{"leaves_as": "Ga(g)", "its_unpaired_electrons_in_r²SCAN+rVV10": 1, "energy_eV": {"r²SCAN+rVV10": 5.01, "RPBE": 3.89, "rev-vdW-DF2": 4.36, "HSE06": 4.7}, "methods_on_the_sign": "they agree", "bonds_cut": {"As–Ga": 3}, "net_bonds_gained_by_the_rest": {"As–As": 1}, "atoms_tried": 2, "largest_move_of_the_rest_Å": 1.27}]}, "the_modified_layer": {"about": "All in r²SCAN+rVV10, as means over each group. For the surface's own atoms, two numbers are the values before and after the modification. Bonds are judged by distance. A back bond joins two of the starting surface's atoms, other than H and terminal groups, and counts as broken once it's 25% longer or another atom has gone into it. ICOHP (more negative for a stronger covalent bond, and not a bond energy) and the bond order ICOBI come from our DFT code's own, still provisional projection, and compare only between bonds of the same elements. Bader's charges are left out where their basins are in doubt. Löwdin's depend on the projection, and show only trends.", "added_atoms": [{"atoms": "3 Br, bonded to 1 Ga", "height_over_those_Å": 1.91, "Bader_charge_e": -0.55, "Löwdin_charge_e": -0.23, "Br–Ga": {"length_Å": 2.334, "ICOHP_eV": -5.99, "ICOBI": 0.9}}, {"atoms": "3 H, bonded to 1 As", "height_over_those_Å": 1.19, "Bader_charge_e": -0.16, "Löwdin_charge_e": 0.07, "H–As": {"length_Å": 1.505, "ICOHP_eV": -6.09, "ICOBI": 0.93}}], "lowest_and_highest_added_atom_over_the_starting_top_Å": [0.83, 1.76], "mean_distance_to_the_nearest_like_added_atom_Å": {"H": 4.61, "Br": 4.57}, "the_surface's_atoms": [{"atoms": "3 As, bonded to 1 H of the added atoms", "rise_Å": -0.34, "Bader_charge_e": [-0.63, -0.3], "change_of_Löwdin_charge_e": 0.2, "back_bonds_an_atom": {"before": 3.0, "kept": 3.0}, "kept_back_bonds": {"to": "Ga", "length_Å": [2.435, 2.456], "ICOHP_eV": [-5.25, -4.92], "ICOBI": [0.933, 0.797]}}, {"atoms": "3 Ga, bonded to 1 Br of the added atoms", "rise_Å": 0.45, "Bader_charge_e": [0.68, 0.94], "change_of_Löwdin_charge_e": -0.04, "back_bonds_an_atom": {"before": 3.0, "kept": 3.0}, "kept_back_bonds": {"to": "As", "length_Å": [2.416, 2.455], "ICOHP_eV": [-5.45, -4.87], "ICOBI": [0.938, 0.788]}}], "broken_back_bonds_in_the_cell": 0}, "levels_eV": {"about": "The edges are the highest filled and lowest empty levels on the mesh, from the vacuum over the top face. The whole slab's are often states of its untreated back, so the upper half's take only levels with a third or more of their weight above about the starting slab's middle, and can jump by 1 eV or more as a level crosses that share. They are a thin slab's, which may be surface states, and aren't the bulk's ionisation energy or electron affinity.", "edges": {"r²SCAN+rVV10": {"before": {"whole_slab": [-5.17, -4.08], "upper_half": [-5.17, -4.08]}, "after": {"whole_slab": [-5.8, -4.57], "upper_half": [-5.8, -4.4]}}, "HSE06": {"before": {"whole_slab": [-5.33, -3.91], "upper_half": [-5.33, -3.91]}, "after": {"whole_slab": [-6.0, -4.43], "upper_half": [-6.0, -4.18]}}}, "rise_of_the_vacuum_level_over_the_held_atoms'_potential": {"r²SCAN+rVV10": 0.61, "RPBE": 0.64, "rev-vdW-DF2": 0.62, "HSE06": 0.66}}, "other_structures": {"others_that_r²SCAN+rVV10_relaxed_to_within_0.01_to_0.2_eV_a_cell": 4, "some_with_other_sites_or_bonds (which needn't be the next lowest)": [{"r²SCAN+rVV10_energy_above_this_one_eV_a_cell": 0.65, "added_atoms": "3 Br bonded to 1 Ga; 2 H bonded to 1 As; 1 H bonded to 1 As and 1 Ga, with at least one of those over 0.6 Å above it. Broken bonds of the surface's own: 0."}]}, "structure": {"about": "Relaxed in r²SCAN+rVV10, in Cartesian Å, and without its 36 deepest atoms.", "cell": [[11.98, 0.0, 0.0], [0.0, 11.295, 0.0], [0.0, 0.0, 28.0]], "added": ["Br 8.03 10.03 12.22", "Br 3.95 10.01 12.14", "Br 8.02 4.28 12.09", "H 6.00 2.23 11.34", "H 5.86 7.90 11.30", "H 10.09 2.23 11.29"], "others": ["As 10.02 7.26 10.51", "As 2.01 1.64 10.51", "As 1.95 7.24 10.49", "Ga 7.95 11.25 10.26", "Ga 3.84 0.05 10.23", "Ga 8.19 5.70 10.23", "As 6.02 6.96 10.13", "As 5.95 1.34 10.13", "As 9.99 1.33 10.09", "Ga 0.19 0.30 9.82", "Ga 3.83 5.96 9.81", "Ga 11.96 6.03 9.80", "Ga 9.96 8.38 8.34", "Ga 1.98 2.73 8.30", "Ga 2.03 8.41 8.29", "As 3.98 9.89 8.25", "As 8.00 9.87 8.25", "As 7.99 4.28 8.23", "As 0.01 4.20 8.22", "As 0.01 9.81 8.22", "Ga 6.03 2.84 8.22", "As 3.97 4.18 8.21", "Ga 5.98 8.50 8.21", "Ga 9.95 2.86 8.16"]}, "run_times": ["r²SCAN+rVV10 relaxation of the starting surface in our DFT code, with other functionals' single points (60 atoms): 781 s on 16 vCPUs (AMD EPYC).", "r²SCAN+rVV10 relaxations of a gas in our DFT code, with other functionals' single points, 5 runs (1 to 4 atoms): 138 to 657 s each on 8 vCPUs (AMD EPYC, Intel Xeon).", "relaxations with the treatment undone, on the learned potential PET-MAD-S (1.6): 30 s on 16 vCPUs (AMD EPYC 9755).", "r²SCAN+rVV10 relaxations of the surfaces that products leave behind, in our DFT code, with other functionals' single points (59 atoms): 2,454 s on 16 vCPUs (AMD EPYC).", "HSE06 single points in our DFT code, from r²SCAN+rVV10's states (60 atoms): 89 s on one H200.", "basin hopping on the learned potentials PET-MAD-XS and PET-MAD-S (1.6), 2 runs (66 atoms): 809 to 1,327 s each on 16 vCPUs (AMD EPYC).", "r²SCAN+rVV10 relaxations of a coverage's candidates in our DFT code, with other functionals' single points (66 atoms): 8,210 s on 16 vCPUs (Intel Xeon).", "relaxations with a learned potential, and not DFT, 2 runs (66 atoms): 1 s each on one shared H100.", "r²SCAN+rVV10 relaxations of the surfaces that products leave behind, in our DFT code, with other functionals' single points (62 atoms): 4,107 s on 32 vCPUs (Intel Xeon).", "HSE06 single points in our DFT code, from r²SCAN+rVV10's states (66 atoms): 159 s on one H100.", "a look for atoms to remove, on the learned potential PET-MAD-S (1.6): 17 s on 32 vCPUs (AMD EPYC 9755)."]}